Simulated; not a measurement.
{"formula": "WO3", "space_group": "P2_1/c", "property": "the band gap in the modified Becke–Johnson potential, a semilocal stand-in for a hybrid", "method": {"name": "the mBJ potential, starting from the crystal as relaxed in r²SCAN", "program": "VASP 6.6.1", "run_in": "mBJ", "in_general": "Tran and Blaha's potential (2009) is made for gaps. It is self-consistent on the ground state's structure and magnetic order, without spin–orbit coupling. In our tests against measured gaps, it erred by 0.2 eV without bias for 29 common s–p semiconductors, where r²SCAN was 0.55 too low. mBJ averaged 0.7 too low for wide-gap insulators, 0.4 for empty d shells and 1.3 for copper(I). Open d shells can be far off. VASP gives the potential and its levels, and our own scripts find the band edges.", "caveats": ["The authors of mBJ fitted its two parameters to the measured band gaps of 23 solids, and this crystal may have been among them."]}, "structure": {"cell": {"a": 7.341, "b": 7.554, "c": 10.603, "beta": 133.12}, "sites": [["W", "4e", 0.0331, 0.0301, 0.2807], ["W", "4e", 0.4688, 0.5255, 0.7168], ["O", "4e", 0.0229, 0.2406, 0.7353], ["O", "4e", 0.2134, 0.0106, 0.9951], ["O", "4e", 0.2238, 0.0355, 0.5055], ["O", "4e", 0.2787, 0.5339, 0.2787], ["O", "4e", 0.2801, 0.5336, 0.7807], ["O", "4e", 0.5026, 0.7405, 0.2206]], "relaxed_in": "r²SCAN", "starting_structure": "a measured one from the Crystallography Open Database"}, "values": {"band_gap_in_mBJ_in_eV": 2.75, "excess_of_the_least_direct_gap_over_the_band_gap_in_mBJ_in_eV": 0}, "notes_on_the_results": {"notes": ["Band gap in mBJ, by VASP, on the structure that r²SCAN gave: 2.75 eV, direct, at Γ.", "The potential's strength c, which follows from the cell's mean of |∇ρ|/ρ, is 1.48. Becke and Johnson's own potential has c = 1.", "Band gap in r²SCAN itself, by our DFT code in the ground state: 2.04 eV, direct, at Γ."]}, "run_times": {"this_calculation": ["VASP, mBJ ground state and band-edge search, with its SCF unconverged (32 atoms, 3×3×3 k-mesh): 17 min on 16 vCPUs (AMD EPYC).", "VASP, mBJ ground state and band-edge search (32 atoms, 3×3×3 k-mesh): 6.8 min on 16 vCPUs (AMD EPYC).", "Together these used 6.3 vCPU-hours."]}}